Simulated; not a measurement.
{"formula": "La6Au5In", "space_group": "Immm", "property": "plasma frequency and Fermi velocity", "method": {"name": "r²SCAN", "program": "The DFT code and BoltzTraP2 26.3.1", "known_error": "In our tests on 28 metals, its plasma frequencies missed the measured ones by 13% in the median and were mostly too high, most of all in the magnets Fe and FeSn, at 1.7 and 2.6 times the measured."}, "notes": ["BoltzTraP2 interpolated the bands from 5617 irreducible k-points. The sums over the Fermi surface are at 300 K, without spin–orbit coupling. The plasma frequency is Drude's, unscreened. All electrons are taken to have one mean free path λ, which isn't calculated. Correlations that make electrons heavier are left out."], "structure": {"cell": {"a": 5.31, "b": 7.671, "c": 16.168}, "sites": [["La", "4g", 0, 0.2335, 0], ["La", "8l", 0, 0.2536, 0.328], ["Au", "2b", 0, 0.5, 0.5], ["Au", "4i", 0, 0, 0.1693], ["Au", "4j", 0.5, 0, 0.3518], ["In", "2c", 0.5, 0.5, 0]], "relaxed_in": "r²SCAN", "starting_structure": "a calculated one from the Alexandria database"}, "values": {"plasma_frequency_eV": 3.66, "rms_fermi_velocity_1e5_m_per_s": 4.4, "resistivity_times_mean_free_path_1e-16_ohm_m2": 17.6, "lowest_plasma_frequency_eV": 3.4, "highest_plasma_frequency_eV": 3.95, "resistivity_times_mean_free_path_along_best_axis_1e-16_ohm_m2": 14.9, "resistivity_times_mean_free_path_along_worst_axis_1e-16_ohm_m2": 20.5}, "ground_state": {"method": "r²SCAN", "program": "dft", "energy_above_hull_meV_per_atom": 65, "magnetic_order": "none"}, "notes_on_the_results": {"notes": ["The plasma frequency is 3.95 eV along a, 3.61 along b and 3.40 along c, with a root mean square of 3.66. On their own k-mesh, these sums have 0.73 states per eV and atom at the Fermi level.", "The resistivity times λ is 14.9 × 10⁻¹⁶ Ω m² along a, 18.3 along b and 20.5 along c, with a harmonic mean of 17.6."]}, "run_times": {"this_property": ["r²SCAN single point with band energies, 18 runs (12 atoms, 135 k-points): from 11 s (bands at 48 k-points) to 83 s (bands at 936 k-points) on 16 vCPUs, summing to 14 min.", "BoltzTraP2, band interpolation and Boltzmann transport, 5 runs (12 atoms): from 3 s (8 bands, 48 irreducible k-points) to 23 s (9 bands, 2,002 irreducible k-points) on 4 vCPUs (AMD EPYC), summing to 40 s.", "BoltzTraP2, band interpolation and Boltzmann transport (12 atoms, 9 bands, 5,617 irreducible k-points): 1.9 min on 32 vCPUs (AMD EPYC).", "Together these used 4.8 vCPU-hours."]}}